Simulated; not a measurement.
{"series": "Ions by the loss of Me from MMe2I, in the gas", "what_changes": "the central atom, M", "about": "These values are gathered from the members' own records, and the series may have further members that aren't given here. A pair of members is compared in the methods that have both. The methods disagree on it if two put it in opposite orders, each by more than any stated margin, and it's otherwise too close to tell if one is within that margin. Signs are counted likewise. A percentage is null where the mean size is within the margin. Agreement between methods doesn't show that they're right.", "quantities": [{"quantity": "the threshold at 0 K of dissociative attachment, with the electron on what is lost, in eV", "methods_and_checks": ["A threshold is the least energy that an electron has to bring for the parts at rest, with no barrier or resonance calculated, and a negative one means that the step gives out energy. Single points in PySCF, in a triple-zeta basis with diffuse functions (quadruple zeta for CCSD(T)), on ωB97X-D3(BJ) structures, with a shared spin–orbit shift and, unless the value is vertical, zero-point energy. A member may never have been made. Each ion has the lowest form that any start reached. Other isomers weren't searched for, and may lie lower. Thresholds of attachment aren't checked against measurements."], "members": [{"member": "e⁻ + BMe2I → BMeI + CH3⁻", "ωB97M-V": 4.48, "PBE0-D3(BJ)": 4.4, "r²SCAN-D4": 4.22, "B2GP-PLYP-D3(BJ)": 4.4, "CCSD(T)": 4.34}, {"member": "e⁻ + AlMe2I → AlMeI + CH3⁻", "ωB97M-V": 3.52, "PBE0-D3(BJ)": 3.41, "r²SCAN-D4": 3.33, "B2GP-PLYP-D3(BJ)": 3.44, "CCSD(T)": 3.43}, {"member": "e⁻ + GaMe2I → GaMeI + CH3⁻", "ωB97M-V": 3.08, "PBE0-D3(BJ)": 3.1, "r²SCAN-D4": 3.0, "B2GP-PLYP-D3(BJ)": 3.12, "CCSD(T)": 3.11}, {"member": "e⁻ + InMe2I → InMeI + CH3⁻", "ωB97M-V": 2.61, "PBE0-D3(BJ)": 2.59, "r²SCAN-D4": 2.46, "B2GP-PLYP-D3(BJ)": 2.59, "CCSD(T)": 2.57}, {"member": "e⁻ + SiMe2I → SiMeI + CH3⁻", "ωB97M-V": 2.26, "PBE0-D3(BJ)": 2.62, "r²SCAN-D4": 2.63, "B2GP-PLYP-D3(BJ)": 2.46, "CCSD(T)": 2.31}, {"member": "e⁻ + GeMe2I → GeMeI + CH3⁻", "ωB97M-V": 1.67, "PBE0-D3(BJ)": 1.87, "r²SCAN-D4": 1.86, "B2GP-PLYP-D3(BJ)": 1.78, "CCSD(T)": 1.69}, {"member": "e⁻ + SnMe2I → SnMeI + CH3⁻", "ωB97M-V": 1.36, "PBE0-D3(BJ)": 1.49, "r²SCAN-D4": 1.47, "B2GP-PLYP-D3(BJ)": 1.35, "CCSD(T)": 1.31}], "agreement": {"margin": 0.05, "all methods": {"on_each_member's_sign": {"agree": 7, "disagree": 0}, "on_each_pair's_order": {"agree": 20, "disagree": 1}}, "PBE0-D3(BJ) against ωB97M-V": {"on_each_member's_sign": {"agree": 7, "disagree": 0}, "on_each_pair's_order": {"agree": 20, "disagree": 0, "too_close_to_tell": 1}, "mean_difference": 0.0714, "mean_absolute_difference_as_percent_of_the_mean_size": 4.8, "mean_absolute_difference_in_changes_between_members_as_percent_of_their_mean_size": 15.3}, "r²SCAN-D4 against ωB97M-V": {"on_each_member's_sign": {"agree": 7, "disagree": 0}, "on_each_pair's_order": {"agree": 20, "disagree": 1}, "mean_difference": -0.00143, "mean_absolute_difference_as_percent_of_the_mean_size": 7.1, "mean_absolute_difference_in_changes_between_members_as_percent_of_their_mean_size": 21.0}, "B2GP-PLYP-D3(BJ) against ωB97M-V": {"on_each_member's_sign": {"agree": 7, "disagree": 0}, "on_each_pair's_order": {"agree": 21, "disagree": 0}, "mean_difference": 0.0229, "mean_absolute_difference_as_percent_of_the_mean_size": 2.8, "mean_absolute_difference_in_changes_between_members_as_percent_of_their_mean_size": 9.2}, "CCSD(T) against ωB97M-V": {"on_each_member's_sign": {"agree": 7, "disagree": 0}, "on_each_pair's_order": {"agree": 21, "disagree": 0}, "mean_difference": -0.0314, "mean_absolute_difference_as_percent_of_the_mean_size": 2.2, "mean_absolute_difference_in_changes_between_members_as_percent_of_their_mean_size": 6.3}}}, {"quantity": "the threshold at 0 K of dissociative ionisation, in eV", "methods_and_checks": ["A threshold is the least energy that an electron has to bring for the parts at rest, with no barrier or resonance calculated, and a negative one means that the step gives out energy. Single points in PySCF, in a triple-zeta basis with diffuse functions (quadruple zeta for CCSD(T)), on ωB97X-D3(BJ) structures, with a shared spin–orbit shift and, unless the value is vertical, zero-point energy. A member may never have been made. Each ion has the lowest form that any start reached. Other isomers weren't searched for, and may lie lower. The check that follows covers only the members that are marked as within it. On 16 measured thresholds of dissociative ionisation (of halomethanes, three hydrides and three carbonyls), ωB97M-V is off by a mean of 0.25 eV (2.1%), which passes the limit of 3% that was set beforehand, as do its trends."], "members": [{"member": "e⁻ + BMe2I → BMeI⁺ + CH3 + 2 e⁻", "ωB97M-V": 10.93, "PBE0-D3(BJ)": 10.91, "r²SCAN-D4": 10.71, "B2GP-PLYP-D3(BJ)": 10.8, "CCSD(T)": 10.91}, {"member": "e⁻ + AlMe2I → AlMeI⁺ + CH3 + 2 e⁻", "ωB97M-V": 10.18, "PBE0-D3(BJ)": 10.11, "r²SCAN-D4": 10.01, "B2GP-PLYP-D3(BJ)": 10.04, "CCSD(T)": 10.18}, {"member": "e⁻ + GaMe2I → GaMeI⁺ + CH3 + 2 e⁻", "ωB97M-V": 9.84, "PBE0-D3(BJ)": 9.75, "r²SCAN-D4": 9.67, "B2GP-PLYP-D3(BJ)": 9.72, "CCSD(T)": 9.85}, {"member": "e⁻ + InMe2I → InMeI⁺ + CH3 + 2 e⁻", "ωB97M-V": 9.32, "PBE0-D3(BJ)": 9.18, "r²SCAN-D4": 9.09, "B2GP-PLYP-D3(BJ)": 9.15, "CCSD(T)": 9.3}, {"member": "e⁻ + SiMe2I → SiMeI⁺ + CH3 + 2 e⁻", "ωB97M-V": 10.62, "PBE0-D3(BJ)": 10.66, "r²SCAN-D4": 10.51, "B2GP-PLYP-D3(BJ)": 10.57, "CCSD(T)": 10.67}, {"member": "e⁻ + GeMe2I → GeMeI⁺ + CH3 + 2 e⁻", "ωB97M-V": 10.17, "PBE0-D3(BJ)": 10.12, "r²SCAN-D4": 10.0, "B2GP-PLYP-D3(BJ)": 10.1, "CCSD(T)": 10.21}, {"member": "e⁻ + SnMe2I → SnMeI⁺ + CH3 + 2 e⁻", "ωB97M-V": 9.69, "PBE0-D3(BJ)": 9.56, "r²SCAN-D4": 9.43, "B2GP-PLYP-D3(BJ)": 9.52, "CCSD(T)": 9.66}], "agreement": {"margin": 0.05, "all methods": {"on_each_member's_sign": {"agree": 7, "disagree": 0}, "on_each_pair's_order": {"agree": 20, "disagree": 0, "too_close_to_tell": 1}}, "PBE0-D3(BJ) against ωB97M-V": {"on_each_member's_sign": {"agree": 7, "disagree": 0}, "on_each_pair's_order": {"agree": 20, "disagree": 0, "too_close_to_tell": 1}, "mean_difference": -0.0657, "mean_absolute_difference_as_percent_of_the_mean_size": 0.8, "mean_absolute_difference_in_changes_between_members_as_percent_of_their_mean_size": 11.4}, "r²SCAN-D4 against ωB97M-V": {"on_each_member's_sign": {"agree": 7, "disagree": 0}, "on_each_pair's_order": {"agree": 20, "disagree": 0, "too_close_to_tell": 1}, "mean_difference": -0.19, "mean_absolute_difference_as_percent_of_the_mean_size": 1.9, "mean_absolute_difference_in_changes_between_members_as_percent_of_their_mean_size": 8.8}, "B2GP-PLYP-D3(BJ) against ωB97M-V": {"on_each_member's_sign": {"agree": 7, "disagree": 0}, "on_each_pair's_order": {"agree": 20, "disagree": 0, "too_close_to_tell": 1}, "mean_difference": -0.121, "mean_absolute_difference_as_percent_of_the_mean_size": 1.2, "mean_absolute_difference_in_changes_between_members_as_percent_of_their_mean_size": 8.3}, "CCSD(T) against ωB97M-V": {"on_each_member's_sign": {"agree": 7, "disagree": 0}, "on_each_pair's_order": {"agree": 20, "disagree": 0, "too_close_to_tell": 1}, "mean_difference": 0.00429, "mean_absolute_difference_as_percent_of_the_mean_size": 0.2, "mean_absolute_difference_in_changes_between_members_as_percent_of_their_mean_size": 5.5}}}, {"quantity": "the threshold at 0 K of dissociative attachment, with the electron on what remains, in eV", "methods_and_checks": ["A threshold is the least energy that an electron has to bring for the parts at rest, with no barrier or resonance calculated, and a negative one means that the step gives out energy. Single points in PySCF, in a triple-zeta basis with diffuse functions (quadruple zeta for CCSD(T)), on ωB97X-D3(BJ) structures, with a shared spin–orbit shift and, unless the value is vertical, zero-point energy. A member may never have been made. Each ion has the lowest form that any start reached. Other isomers weren't searched for, and may lie lower. Thresholds of attachment aren't checked against measurements."], "members": [{"member": "e⁻ + BMe2I → BMeI⁻ + CH3", "ωB97M-V": 3.42, "PBE0-D3(BJ)": 3.49, "r²SCAN-D4": 3.32, "B2GP-PLYP-D3(BJ)": 3.44, "CCSD(T)": 3.27}, {"member": "e⁻ + AlMe2I → AlMeI⁻ + CH3", "ωB97M-V": 1.71, "PBE0-D3(BJ)": 1.66, "r²SCAN-D4": 1.63, "B2GP-PLYP-D3(BJ)": 1.7, "CCSD(T)": 1.63}, {"member": "e⁻ + GaMe2I → GaMeI⁻ + CH3", "ωB97M-V": 1.01, "PBE0-D3(BJ)": 1.04, "r²SCAN-D4": 0.92, "B2GP-PLYP-D3(BJ)": 1.05, "CCSD(T)": 1.02}, {"member": "e⁻ + InMe2I → InMeI⁻ + CH3", "ωB97M-V": 0.41, "PBE0-D3(BJ)": 0.38, "r²SCAN-D4": 0.22, "B2GP-PLYP-D3(BJ)": 0.32, "CCSD(T)": 0.33}, {"member": "e⁻ + SiMe2I → SiMeI⁻ + CH3", "ωB97M-V": 1.22, "PBE0-D3(BJ)": 1.26, "r²SCAN-D4": 1.14, "B2GP-PLYP-D3(BJ)": 1.25, "CCSD(T)": 1.17}, {"member": "e⁻ + GeMe2I → GeMeI⁻ + CH3", "ωB97M-V": 0.45, "PBE0-D3(BJ)": 0.49, "r²SCAN-D4": 0.34, "B2GP-PLYP-D3(BJ)": 0.49, "CCSD(T)": 0.44}, {"member": "e⁻ + SnMe2I → SnMeI⁻ + CH3", "ωB97M-V": 0.03, "PBE0-D3(BJ)": 0.02, "r²SCAN-D4": -0.13, "B2GP-PLYP-D3(BJ)": -0.03, "CCSD(T)": -0.03}], "agreement": {"margin": 0.05, "all methods": {"on_each_member's_sign": {"agree": 6, "disagree": 0, "too_close_to_tell": 1}, "on_each_pair's_order": {"agree": 20, "disagree": 0, "too_close_to_tell": 1}}, "PBE0-D3(BJ) against ωB97M-V": {"on_each_member's_sign": {"agree": 6, "disagree": 0, "too_close_to_tell": 1}, "on_each_pair's_order": {"agree": 20, "disagree": 0, "too_close_to_tell": 1}, "mean_difference": 0.0129, "mean_absolute_difference_as_percent_of_the_mean_size": 3.3, "mean_absolute_difference_in_changes_between_members_as_percent_of_their_mean_size": 4.1}, "r²SCAN-D4 against ωB97M-V": {"on_each_member's_sign": {"agree": 6, "disagree": 0, "too_close_to_tell": 1}, "on_each_pair's_order": {"agree": 20, "disagree": 0, "too_close_to_tell": 1}, "mean_difference": -0.116, "mean_absolute_difference_as_percent_of_the_mean_size": 9.8, "mean_absolute_difference_in_changes_between_members_as_percent_of_their_mean_size": 3.8}, "B2GP-PLYP-D3(BJ) against ωB97M-V": {"on_each_member's_sign": {"agree": 6, "disagree": 0, "too_close_to_tell": 1}, "on_each_pair's_order": {"agree": 20, "disagree": 0, "too_close_to_tell": 1}, "mean_difference": -0.00429, "mean_absolute_difference_as_percent_of_the_mean_size": 3.5, "mean_absolute_difference_in_changes_between_members_as_percent_of_their_mean_size": 4.7}, "CCSD(T) against ωB97M-V": {"on_each_member's_sign": {"agree": 6, "disagree": 0, "too_close_to_tell": 1}, "on_each_pair's_order": {"agree": 20, "disagree": 0, "too_close_to_tell": 1}, "mean_difference": -0.06, "mean_absolute_difference_as_percent_of_the_mean_size": 5.3, "mean_absolute_difference_in_changes_between_members_as_percent_of_their_mean_size": 4.8}}}]}